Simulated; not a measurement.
{"formula": "Ni3(BO3)2", "space_group": "Pnnm", "property": "relaxed structure and ground state", "method": {"name": "r²SCAN", "program": "dft", "in_general": "The crystal is relaxed with density functional theory in a plane-wave PAW code, using r²SCAN, a meta-GGA functional, with spin. DFT starts from a learned potential's guess (PET-MAD or PET-OMat) where that lies near the starting structure, and from the starting structure too where the guess goes far. A few collinear magnetic orders are tried wherever a moment survives, and the relaxation keeps the starting symmetry unless such an order lowers it. All this is at 0 K, for perfectly ordered crystals, without zero-point energy, spin–orbit coupling, a Hubbard U or long-range dispersion forces."}, "structure": {"cell": {"a": 4.449, "b": 5.398, "c": 8.276}, "sites": [["Ni", "2a", 0, 0, 0], ["Ni", "4f", 0, 0.5, 0.1834], ["B", "4g", 0.4581, 0.2536, 0], ["O", "4g", 0.2453, 0.6764, 0], ["O", "8h", 0.2012, 0.7016, 0.3592]], "relaxed_in": "r²SCAN", "starting_structure": "a measured one from the Crystallography Open Database", "before_relaxation": {"space_group": "Pnnm", "cell": {"a": 4.459, "b": 5.396, "c": 8.297}, "sites": [["Ni", "2a", 0, 0, 0], ["Ni", "4f", 0, 0.5, 0.1843], ["B", "4g", 0.4561, 0.2551, 0], ["O", "4g", 0.2489, 0.6757, 0], ["O", "8h", 0.2012, 0.7011, 0.3601]]}}, "values": {"volume_Å3_per_atom": 9.03, "density_g_per_cm3": 4.91, "formation_energy_eV_per_atom": -1.813, "cohesive_energy_eV_per_atom": 5.76, "band_gap_eV": 2.51, "least_direct_gap_eV": 2.58, "magnetic_order": "antiferromagnetic", "net_spin_moment_μB_per_formula_unit": 0.0, "largest_atomic_spin_moment_μB": 1.66}, "measured": ["Measured at an unlisted temperature: a = 4.459 Å, b = 5.396 Å and c = 8.297 Å (Zeitschrift für Kristallographie 166, 129, 1984; COD 9011451). The relaxed volume is 0.4% smaller. In the measured cell, the relaxed fractional coordinates put every atom within 0.02 Å of its measured place."], "notes_on_the_results": {"notes": ["Relaxed Ni₃(BO₃)₂: space group Pnnm, 22 atoms in the primitive cell, 9.03 Å³ per atom, 4.91 g/cm³", "Neighbours: Ni1 has 6 O (2 at 2.06 and 4 at 2.08 Å) [NiO₆ octahedron, angles 68 to 112°]. Ni2 has 6 O (2 at 2.03, 2 at 2.10 and 2 at 2.12 Å) [NiO₆ octahedron, angles 82 to 105°]. B has 3 O (1 at 1.37 and 2 at 1.39 Å). O1 has 1 B at 1.37 Å and 3 Ni (1 at 2.06 and 2 at 2.10 Å). O2 has 1 B at 1.39 Å and 3 Ni (1 at 2.03, 1 at 2.08 and 1 at 2.12 Å). The shortest Ni–Ni distance is 3.04 Å.", "Formation energy: −1.813 eV per atom, from ferromagnetic fcc Ni (space group Fm-3m), α-rhombohedral B (space group R-3m) and O₂ molecules.", "Magnetism: antiferromagnetic, with no net moment. Spins are parallel out to 3.10 Å, and opposed in half of the Ni1–Ni2 pairs at 3.44 Å and in half of the Ni2–Ni2 pairs at 3.67 Å. The moments within atomic spheres, whose radii are about 0.4 of each atom's shortest bond and so grow with it, are Ni1 ±1.63; Ni2 ±1.66; O1 ±0.09; O2 ±0.11 and ±0.04 μB.", "This is the lowest state found from 26 collinear starts. On the structure relaxed from parallel spins, rougher runs with fewer k-points give the states these energies in meV per Ni, by the share of pairs that are opposed: this order (none of Ni2–Ni2 at 3.04 Å, half of Ni1–Ni2 at 3.44 Å and all of Ni2–Ni2 at 5.24 Å), −8.8; none of Ni2–Ni2 at 3.04 Å, half of Ni1–Ni2 at 3.44 Å and none of Ni2–Ni2 at 5.24 Å, −4.8; all of Ni2–Ni2 at 3.04 Å, half of Ni1–Ni2 at 3.44 Å, all of Ni2–Ni2 at 5.24 Å, none of Ni1–Ni1 at 5.40 Å and none at 5.42 Å, −4.5; parallel, 0. With each relaxed and with the full k-points, this state lies 8.9 meV per Ni below parallel spins. The list leaves out further states, from −4.3 up.", "Band gap (r²SCAN): 2.51 eV, indirect. The least direct gap is 2.58 eV. That is in the zone of the magnetic cell, which is twice as large as the crystal's primitive cell and folds its bands."]}, "run_times": {"this_calculation": ["r²SCAN single point, 22 runs: from 12 s (22 atoms, 36 k-points, light settings) to 2.1 min (44 atoms, 16 k-points, spin-polarised, light settings) on 4 vCPUs (AMD EPYC), summing to 17 min.", "r²SCAN single point, 9 runs (spin-polarised): from 11 s (44 atoms, 16 k-points, light settings) to 46 s (44 atoms, 120 k-points) on 16 vCPUs, summing to 3.6 min.", "r²SCAN relaxation, 2 runs (spin-polarised): 82 s (22 atoms, 48 k-points, 5 steps) and 3.6 min (44 atoms, 120 k-points, 4 steps) on 16 vCPUs (Intel Xeon).", "r²SCAN single point with band energies, 3 runs (44 atoms, 120 k-points, spin-polarised): from 39 s (bands at 17 k-points) to 70 s (bands at 72 k-points) on 16 vCPUs (AMD EPYC), summing to 2.8 min.", "Together these used 4.2 vCPU-hours."]}}